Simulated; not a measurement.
{"formula": "K5Te3", "space_group": "I4/m", "property": "large polarons", "method": {"name": "r²SCAN+rVV10, by Fröhlich's model and Feynman's solution of it, from the band masses, the Born charges and the vibrations at Γ, with the response to a field in r²SCAN", "program": "dft", "known_error": "In our tests on six simple semiconductors and halides, the electrons' coupling lay within 20% of the value that follows from measurements in five (listed by Devreese, arXiv:cond-mat/0004497) and was half of it in CuCl (whose measured phonon we took from memory), and holes, edges of d or f bands and compounds of Pb, Bi or Po weren't tested."}, "notes": ["Spin–orbit coupling is left out. Where an edge is made of the levels of Te, other than s levels, it can change that carrier's mass severalfold, and the other values change with the mass.", "Masses are in electron masses, at the polar phonons' energy from each band edge, and α is the Fröhlich coupling. The model leaves out short-range forces, which can trap a carrier whatever its α.", "Here k is in the reciprocal vectors of the cell that is given."], "caution": "Some of these results are doubtful; see the notes after them.", "values": {"electron_frohlich_coupling": null, "electron_polaron_binding_meV": null, "electron_polaron_mass_m_e": null, "hole_frohlich_coupling": 4.87, "hole_polaron_binding_meV": 86, "hole_polaron_mass_m_e": 8.6, "mean_longitudinal_polar_phonon_meV": 16}, "structure": {"cell": {"a": 13.618, "c": 6.384}, "sites": [["K", "4d", 0, 0.5, 0.25], ["K", "8h", 0.088, 0.2191, 0], ["K", "8h", 0.2749, 0.4094, 0], ["Te", "4e", 0, 0, 0.2797], ["Te", "8h", 0.1558, 0.6561, 0]], "relaxed_in": "r²SCAN+rVV10", "starting_structure": "a measured one from the Crystallography Open Database"}, "ground_state": {"method": "r²SCAN+rVV10", "program": "dft", "energy_above_hull_meV_per_atom": 0, "magnetic_order": "none"}, "notes_on_the_results": {"notes": ["ε∞ is 4.27 and ε₀ is 8.16, and 1/ε∞ − 1/ε₀, as a mean over directions, is 0.112. The longitudinal polar modes that screen most lie between 14 and 20 meV.", "Electrons, at the zone-boundary point k = (0.5, 0, 0.5): by our interpolation, one of their bands is flat, or curves the other way, in some direction, so no mass is given, and the model isn't applied.", "Holes, at the zone-boundary point k = (1, 0, 0): the conductivity mass is 2.1, and α uses ⟨√m⟩² = 2.2. Summed over the polar modes, α is 4.87, and with a mean phonon of 16 meV the length √(ħ/2mω) is 10.3 Å. The polaron is bound by 85.9 meV, and its mass is 8.6. By direction and band, the masses run from about 1.1 to 3.3 or more, so one mass stands for them only roughly. The band is no ellipsoid, and by a rough estimate its warping could change the polaron's mass by a tenth to a fifth. Another valley at a point near k = (0.49, 0.47, 0.24), 0.06 eV further from the gap, is left out.", "Each band within 0.12 eV of an edge is calculated out to 0.4 Å⁻¹ from it, and interpolated smoothly between the calculated directions. The conductivity mass is from the carriers' mean squared speed in those bands, by Boltzmann's weights. Their kT is set to two fifths of the phonons' energy, so that a parabolic band's current would be carried at that energy.", "For the coupling and the range of masses, a band is taken as a parabola in each direction, which understates α and the polaron's mass where it flattens further out. Where it doesn't reach the phonons' energy, the parabola is fitted where it comes nearest to that, and is rough. In the coupling, a split-off band counts by its Boltzmann factor at 300 K, or is left out if it's over 0.04 eV away and flat in some direction. A polaron's mass is the conductivity mass times the factor that Feynman's whole solution gives for the ellipsoid that best fits its band.", "With so narrow a calculated gap, ε∞ and a light band's mass can be far off, and the polarons' values with them.", "The remaining notes are on the crystal's structure and ground state.", "In r²SCAN+rVV10, a gap as narrow as this crystal's is often half the real one, or less."]}, "run_times": {"this_property": ["r²SCAN+rVV10 finite-difference Γ-point phonons with their ground state (16 atoms, 81 k-points): 4.6 min on 16 vCPUs (AMD EPYC).", "r²SCAN DFPT permittivity and Born charges with their ground state (16 atoms, 81 k-points, further k-points of its own for the field's response): 7.7 min on 4 vCPUs (AMD EPYC 9R45).", "r²SCAN+rVV10 single point with band energies, 7 runs (16 atoms, 45 k-points): from 8 s (bands at 15 k-points) to 18 s (bands at 189 k-points) on 16 vCPUs, summing to 81 s.", "Together these used 2.1 vCPU-hours."]}}